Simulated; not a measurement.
{"formula": "HoAu4", "space_group": "I4/m", "property": "orbital make-up of the electronic states", "method": {"name": "r²SCAN, with Löwdin's projections of the states", "program": "our DFT code", "known_error": "In our tests on 61 crystals, our DFT code and VASP agreed within 0.05 eV on a centre and 1 point on a share nine times in ten, but another choice of orbitals often changes a share by 10 to 60% of itself, and typically moves a centre by 0.1 eV, or by 0.3 for an early metal's d and 0.7 for a metal's p."}, "notes": ["Our DFT code projects the states on free atoms' orbitals, made orthogonal by Löwdin's method, and our own script averages over energy, so counts and shares are approximate.", "A shell's centre is the mean energy of the middle 80% of its filled states, over all its element's atoms, and its marks are the means around their 10% and 90% points. Its count includes its share of the bonds, so a formally empty shell has one too.", "Energies are from the Fermi level, and states are counted down to −12 eV, or −17 for Ho 5d. A shell may have gaps between its marks, so its centre is a mean and needn't be a level. Weight in a distant band can pull a mark far out, and the centre too.", "Densities of states are of both spins, and are converged to about 5%, except beside narrow peaks and in dips. Those at the Fermi level are averaged over about 0.1 eV, so beside a steep edge they take in its tail.", "The d shell of Ho is wide enough to take in part of the neighbours' states, so its weight in the filled states and at the Fermi level can be too high.", "These states are calculated without spin–orbit coupling, which would split Au 5d.", "The remaining notes are on the crystal's structure and ground state.", "Ho is calculated as trivalent, with its 4f electrons held in the core, so their moment and levels are left out. Its PAW file is pslibrary's, regenerated with an added f projector that was set by agreement with VASP.", "The ground state's values with spin–orbit coupling are our DFT code's without it, plus the changes that VASP finds in r²SCAN, since our DFT code can't add it with our PAW files that hold 4f electrons in the core."], "caution": "Some of these results are doubtful; see the notes after them.", "structure": {"cell": {"a": 6.724, "c": 4.175}, "sites": [["Ho", "2a", 0, 0, 0], ["Au", "8h", 0.199, 0.4005, 0]], "relaxed_in": "r²SCAN", "starting_structure": "a measured one from the Crystallography Open Database"}, "values": {"filled_shells": {"Ho 5d": {"electrons_per_atom": 2.4, "centre_eV": -3.37, "lower_mark_eV": -6.5, "upper_mark_eV": -0.4}, "Au 5d": {"electrons_per_atom": 9.7, "centre_eV": -4.65, "lower_mark_eV": -6.3, "upper_mark_eV": -3.0}}, "states_at_the_fermi_level_per_eV_per_atom": 0.29, "mean_states_per_eV_per_atom_in_ranges_from_the_fermi_level": {"−1.5 to 0 eV": 0.31, "−0.3 to 0 eV": 0.32, "0 to 0.3 eV": 0.22, "0 to 1.5 eV": 0.27}, "shares_at_the_fermi_level_percent": {"Ho 5d": 40, "Au 5d": 14, "the rest": 46}, "states_at_the_fermi_level_per_eV_per_atom_of_its_element": {"Ho 5d": 0.58, "Au 5d": 0.052}}, "ground_state": {"method": "r²SCAN", "program": "our DFT code", "energy_above_hull_meV_per_atom": 0, "magnetic_order_without_4f_moments": "none"}, "notes_on_the_results": {"notes": ["Within 1.5 eV of the Fermi level the density of states, per eV and atom and averaged over about 0.1 eV, is highest (0.51) at the upper end of that range. Within 1.5 eV of the Fermi level it is lowest (0.16) at +0.55 eV.", "The rest of the states lies in shells that aren't named, such as most elements' outer s, or in no orbital, as between the atoms. At the Fermi level it is so large that the named shells are a poor description. Most metals' empty p shells aren't projected on, so their neighbours' counts and shares take in part of that weight."]}, "run_times": {"this_property": ["Our DFT code, r²SCAN single point with density of states (5 atoms, 10×10×10 k-mesh, 19×19×19 k-mesh for the density of states): 25 s on 16 vCPUs (AMD EPYC)."]}}